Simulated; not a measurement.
{"series": "surface segregation, as the strain changes (dopant: Bi; crystal: Si; face: (001)-2×1; cover: H)", "what_changes": "the strain", "about": "These values are gathered from the members' own records, and the series may have further members that aren't given here. A pair of members is compared in the methods that have both. The methods disagree on it if two put it in opposite orders, each by more than any stated margin, and it's otherwise too close to tell if one is within that margin. Signs are counted likewise. A percentage is null where the mean size is within the margin. Agreement between methods doesn't show that they're right.", "quantities": [{"quantity": "the segregation energy from a deep layer to the lowest site in the outermost layer of the atoms that it replaces, with any cover left in place, in eV", "methods_and_checks": ["Plane-wave PAW DFT on slabs in VASP 6.6.1, with no zero-point terms. The structures were relaxed with r²SCAN+rVV10, and any other method is a single point on those. This sort of step missed our check against measurements. Against 6 measured segregation enthalpies on Si(001) and Ge(001), r²SCAN+rVV10 was off by 0.29 eV on average (53% of their mean size), and too low in 4. On the same structures the error was 0.30 eV (53%) in HSE06-D3(BJ), 0.26 eV (47%) in rev-vdW-DF2, 0.28 eV (51%) in RPBE. Of 9 differences over 0.3 eV between those cases, r²SCAN+rVV10 had the right sign in 8, and was off by 0.39 eV (72%) on average. The references are all one laboratory's, from growth that may not have reached equilibrium, and no compound was checked. These checks, and any counts of repeated searches, are from calculations in our DFT code, another code. On our DFT code's structures for 81 cases, VASP's barriers and energies differed from that code's by a mean 0.016 eV in r²SCAN+rVV10 (1.4% of their mean size), by 0.009 eV or less in HSE06-D3(BJ) and RPBE (under 1%), and by 0.031 eV in rev-vdW-DF2 (3%). In the 38 quickest of 64 cases that were repeated whole, r²SCAN+rVV10's values differed by a median 0.013 eV (1%). But three of those searches ended with another path or site, and had values up to fourfold, or 1.5 eV, apart. RPBE has no dispersion term, so can put a state that dispersion binds, as it does a large adsorbed molecule, far too high. The methods' agreement is therefore also counted without it. "], "members": [{"member": "strained by −3.0% in its plane", "note": "Its own record lists a doubt.", "rev-vdW-DF2": -0.3, "RPBE": -0.26}, {"member": "none", "note": "Its own record lists a doubt.", "rev-vdW-DF2": -0.27, "RPBE": -0.27}]}, {"quantity": "the segregation energy from a deep layer to the lowest site in the second outermost layer of the atoms that it replaces, with any cover left in place, in eV", "methods_and_checks": ["Plane-wave PAW DFT on slabs in VASP 6.6.1, with no zero-point terms. The structures were relaxed with r²SCAN+rVV10, and any other method is a single point on those. This sort of step missed our check against measurements. Against 6 measured segregation enthalpies on Si(001) and Ge(001), r²SCAN+rVV10 was off by 0.29 eV on average (53% of their mean size), and too low in 4. On the same structures the error was 0.30 eV (53%) in HSE06-D3(BJ), 0.26 eV (47%) in rev-vdW-DF2, 0.28 eV (51%) in RPBE. Of 9 differences over 0.3 eV between those cases, r²SCAN+rVV10 had the right sign in 8, and was off by 0.39 eV (72%) on average. The references are all one laboratory's, from growth that may not have reached equilibrium, and no compound was checked. These checks, and any counts of repeated searches, are from calculations in our DFT code, another code. On our DFT code's structures for 81 cases, VASP's barriers and energies differed from that code's by a mean 0.016 eV in r²SCAN+rVV10 (1.4% of their mean size), by 0.009 eV or less in HSE06-D3(BJ) and RPBE (under 1%), and by 0.031 eV in rev-vdW-DF2 (3%). In the 38 quickest of 64 cases that were repeated whole, r²SCAN+rVV10's values differed by a median 0.013 eV (1%). But three of those searches ended with another path or site, and had values up to fourfold, or 1.5 eV, apart. RPBE has no dispersion term, so can put a state that dispersion binds, as it does a large adsorbed molecule, far too high. The methods' agreement is therefore also counted without it. "], "members": [{"member": "strained by −3.0% in its plane", "note": "Its own record lists a doubt.", "HSE06-D3(BJ)": -0.11, "RPBE": -0.18}, {"member": "none", "note": "Its own record lists a doubt.", "r²SCAN+rVV10": -0.3, "HSE06-D3(BJ)": -0.18, "rev-vdW-DF2": -0.31, "RPBE": -0.35}]}, {"quantity": "the segregation energy from a deep layer to a bare top site, whose covering atom goes to the gas as half a molecule, in eV", "methods_and_checks": ["Plane-wave PAW DFT on slabs in VASP 6.6.1, with no zero-point terms. The structures were relaxed with r²SCAN+rVV10, and any other method is a single point on those. This sort of step missed our check against measurements. Against 6 measured segregation enthalpies on Si(001) and Ge(001), r²SCAN+rVV10 was off by 0.29 eV on average (53% of their mean size), and too low in 4. On the same structures the error was 0.30 eV (53%) in HSE06-D3(BJ), 0.26 eV (47%) in rev-vdW-DF2, 0.28 eV (51%) in RPBE. Of 9 differences over 0.3 eV between those cases, r²SCAN+rVV10 had the right sign in 8, and was off by 0.39 eV (72%) on average. The references are all one laboratory's, from growth that may not have reached equilibrium, and no compound was checked. These checks, and any counts of repeated searches, are from calculations in our DFT code, another code. On our DFT code's structures for 81 cases, VASP's barriers and energies differed from that code's by a mean 0.016 eV in r²SCAN+rVV10 (1.4% of their mean size), by 0.009 eV or less in HSE06-D3(BJ) and RPBE (under 1%), and by 0.031 eV in rev-vdW-DF2 (3%). In the 38 quickest of 64 cases that were repeated whole, r²SCAN+rVV10's values differed by a median 0.013 eV (1%). But three of those searches ended with another path or site, and had values up to fourfold, or 1.5 eV, apart. RPBE has no dispersion term, so can put a state that dispersion binds, as it does a large adsorbed molecule, far too high. The methods' agreement is therefore also counted without it. "], "members": [{"member": "strained by −3.0% in its plane", "note": "Its own record lists a doubt.", "r²SCAN+rVV10": -1.85, "HSE06-D3(BJ)": -1.8, "rev-vdW-DF2": -1.84, "RPBE": -1.95}, {"member": "none", "note": "Its own record lists a doubt.", "r²SCAN+rVV10": -1.75, "HSE06-D3(BJ)": -1.66, "rev-vdW-DF2": -1.77, "RPBE": -1.9}], "agreement": {"margin": 0.03, "all methods but RPBE": {"on_each_member's_sign": {"agree": 2, "disagree": 0}, "on_each_pair's_order": {"agree": 1, "disagree": 0}}, "all methods": {"on_each_member's_sign": {"agree": 2, "disagree": 0}, "on_each_pair's_order": {"agree": 1, "disagree": 0}}, "HSE06-D3(BJ) against r²SCAN+rVV10": {"on_each_member's_sign": {"agree": 2, "disagree": 0}, "on_each_pair's_order": {"agree": 1, "disagree": 0}, "mean_difference": 0.07, "mean_absolute_difference_as_percent_of_the_mean_size": 3.9, "mean_absolute_difference_in_changes_between_members_as_percent_of_their_mean_size": 40.0}, "rev-vdW-DF2 against r²SCAN+rVV10": {"on_each_member's_sign": {"agree": 2, "disagree": 0}, "on_each_pair's_order": {"agree": 1, "disagree": 0}, "mean_difference": -0.005, "mean_absolute_difference_as_percent_of_the_mean_size": 0.8, "mean_absolute_difference_in_changes_between_members_as_percent_of_their_mean_size": 30.0}, "RPBE against r²SCAN+rVV10": {"on_each_member's_sign": {"agree": 2, "disagree": 0}, "on_each_pair's_order": {"agree": 1, "disagree": 0}, "mean_difference": -0.125, "mean_absolute_difference_as_percent_of_the_mean_size": 6.9, "mean_absolute_difference_in_changes_between_members_as_percent_of_their_mean_size": 50.0}}}]}